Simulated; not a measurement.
{"formula": "CaCd2In", "space_group": "Cmcm", "property": "electric field gradients and quadrupole couplings", "method": {"name": "r²SCAN", "program": "dft", "known_error": "In our tests on 74 crystals, 83 quadrupole couplings of various elements lay typically 10% from the measured ones, and within 25% four times in five, though small ones can be far off."}, "notes": ["The gradients are for atoms at rest. Vzz is the tensor's principal value of largest size. A coupling is the size of eQVzz/h, for the isotope's tabulated quadrupole moment Q (Stone, IAEA, INDC(NDS)-0833, 2021).", "Spin–orbit coupling is left out, which can move the gradients at and beside In. In our tests it moved some heavy elements' by next to nothing, and Bi's in Bi₂Se₃ by over half."], "caution": "Some of these results are doubtful; see the notes after them.", "structure": {"cell": {"a": 4.745, "b": 11.26, "c": 7.534}, "sites": [["Ca", "4c", 0, 0.081, 0.25], ["Cd", "8f", 0, 0.3778, 0.0545], ["In", "4c", 0, 0.7887, 0.25]], "relaxed_in": "r²SCAN", "starting_structure": "a calculated one from the Alexandria database"}, "values": {"sites": {"Ca": {"Vzz_1e21_V_per_m2": 1.0, "asymmetry": 0.18, "isotope": "43Ca", "quadrupole_coupling_size_MHz": 0.985, "highest_NQR_line_MHz": 0.21}, "Cd": {"Vzz_1e21_V_per_m2": -3.71, "asymmetry": 0.13}, "In": {"Vzz_1e21_V_per_m2": 5.41, "asymmetry": 0.34, "Vzz_axis": "along c", "isotope": "115In", "quadrupole_coupling_size_MHz": 101, "highest_NQR_line_MHz": 16.7}}}, "ground_state": {"method": "r²SCAN", "program": "dft", "energy_above_hull_meV_per_atom": 10, "magnetic_order": "none"}, "notes_on_the_results": {"notes": ["By Löwdin's projections, In's p orbital along the axis of Vzz holds 1.06 electrons, and the two across it 1.15 each on average. These counts move charge from anions to cations, so they compare only between sites with like neighbours, and to about 0.03 electron. In our tests an imbalance of under 0.2 electron followed the gradient poorly.", "At Ca and Cd, a coarser mesh of k-points may change the gradient by up to a quarter, or by 0.04 × 10²¹ V/m² where it is small."]}, "run_times": {"this_property": ["r²SCAN single point with electric field gradients, 2 runs (8 atoms): 10 s (960 k-points) and 29 s (2,160 k-points) on 16 vCPUs (Intel Xeon).", "r²SCAN single point (8 atoms, 540 k-points): 50 s on 4 vCPUs (Intel Xeon).", "Together these used 14 vCPU-minutes."]}}